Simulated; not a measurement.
{"series": "decomposition of an adsorbed fragment, as the site's atoms change (reaction: SiH₂Cl* → SiH₂* + Cl*; crystal: Si; face: (001)-2×1; cover of the other sites: none; site: the two atoms of one dimer; other atom's group: Cl)", "what_changes": "the site's atoms", "about": "These values are gathered from the members' own records, and the series may have further members that aren't given here. A pair of members is compared in the methods that have both. The methods disagree on it if two put it in opposite orders, each by more than any stated margin, and it's otherwise too close to tell if one is within that margin. Signs are counted likewise. A percentage is null where the mean size is within the margin. Agreement between methods doesn't show that they're right.", "quantities": [{"quantity": "the barrier from the lowest earlier minimum on the surface to the saddle, in eV", "methods_and_checks": ["Plane-wave PAW DFT on slabs in the DFT code, with no zero-point terms. A learned potential proposed the structures, r²SCAN+rVV10 converged them, and any other method is a single point on those. This sort of step missed our check against measurements. Against a barrier that we estimated from the measured lifetime of SiH₃ on Si(001) and an assumed prefactor, with zero-point terms added and the lowest of our mechanisms, r²SCAN+rVV10 was 0.34 eV too low (36% of its size). On the same structures the error was 0.34 eV (37%) in HSE06-D3(BJ), 0.53 eV (56%) in rev-vdW-DF2, 0.40 eV (43%) in RPBE. RPBE has no dispersion term, so can put a state that dispersion binds, as it does a large adsorbed molecule, far too high. The methods' agreement is therefore also counted without it."], "members": [{"member": "at the two atoms of one dimer (Ge–SiH₂Cl and Ge–Cl)", "note": "Its own record lists a doubt.", "r²SCAN+rVV10": 0.54, "HSE06-D3(BJ)": 0.52, "rev-vdW-DF2": 0.46, "RPBE": 0.7}, {"member": "at the two atoms of one dimer (Si–SiH₂Cl and Ge–Cl)", "note": "Its own record lists a doubt.", "r²SCAN+rVV10": 0.56, "HSE06-D3(BJ)": 0.55, "rev-vdW-DF2": 0.49, "RPBE": 0.72}, {"member": "at the two atoms of one dimer (Si–SiH₂Cl and Si–Cl)", "note": "Its own record lists a doubt.", "r²SCAN+rVV10": 0.56, "HSE06-D3(BJ)": 0.55, "rev-vdW-DF2": 0.49, "RPBE": 0.72}], "agreement": {"margin": 0.03, "all methods but RPBE": {"on_each_member's_sign": {"agree": 3, "disagree": 0}, "on_each_pair's_order": {"agree": 0, "disagree": 0, "too_close_to_tell": 3}}, "all methods": {"on_each_member's_sign": {"agree": 3, "disagree": 0}, "on_each_pair's_order": {"agree": 0, "disagree": 0, "too_close_to_tell": 3}}, "HSE06-D3(BJ) against r²SCAN+rVV10": {"on_each_member's_sign": {"agree": 3, "disagree": 0}, "on_each_pair's_order": {"agree": 0, "disagree": 0, "too_close_to_tell": 3}, "mean_difference": -0.0133, "mean_absolute_difference_as_percent_of_the_mean_size": 2.4, "mean_absolute_difference_in_changes_between_members_as_percent_of_their_mean_size": null}, "rev-vdW-DF2 against r²SCAN+rVV10": {"on_each_member's_sign": {"agree": 3, "disagree": 0}, "on_each_pair's_order": {"agree": 0, "disagree": 0, "too_close_to_tell": 3}, "mean_difference": -0.0733, "mean_absolute_difference_as_percent_of_the_mean_size": 13.3, "mean_absolute_difference_in_changes_between_members_as_percent_of_their_mean_size": null}, "RPBE against r²SCAN+rVV10": {"on_each_member's_sign": {"agree": 3, "disagree": 0}, "on_each_pair's_order": {"agree": 0, "disagree": 0, "too_close_to_tell": 3}, "mean_difference": 0.16, "mean_absolute_difference_as_percent_of_the_mean_size": 28.9, "mean_absolute_difference_in_changes_between_members_as_percent_of_their_mean_size": null}}}, {"quantity": "the largest rise on the whole way from the reactants to the products, any desorption included, in eV", "methods_and_checks": ["Plane-wave PAW DFT on slabs in the DFT code, with no zero-point terms. A learned potential proposed the structures, r²SCAN+rVV10 converged them, and any other method is a single point on those. This sort of step missed our check against measurements. Against a barrier that we estimated from the measured lifetime of SiH₃ on Si(001) and an assumed prefactor, with zero-point terms added and the lowest of our mechanisms, r²SCAN+rVV10 was 0.34 eV too low (36% of its size). On the same structures the error was 0.34 eV (37%) in HSE06-D3(BJ), 0.53 eV (56%) in rev-vdW-DF2, 0.40 eV (43%) in RPBE. RPBE has no dispersion term, so can put a state that dispersion binds, as it does a large adsorbed molecule, far too high. The methods' agreement is therefore also counted without it."], "members": [{"member": "at the two atoms of one dimer (Ge–SiH₂Cl and Ge–Cl)", "note": "Its own record lists a doubt.", "r²SCAN+rVV10": 0.54, "HSE06-D3(BJ)": 0.52, "rev-vdW-DF2": 0.46, "RPBE": 0.7}, {"member": "at the two atoms of one dimer (Si–SiH₂Cl and Ge–Cl)", "note": "Its own record lists a doubt.", "r²SCAN+rVV10": 0.56, "HSE06-D3(BJ)": 0.55, "rev-vdW-DF2": 0.49, "RPBE": 0.72}, {"member": "at the two atoms of one dimer (Si–SiH₂Cl and Si–Cl)", "note": "Its own record lists a doubt.", "r²SCAN+rVV10": 0.56, "HSE06-D3(BJ)": 0.55, "rev-vdW-DF2": 0.49, "RPBE": 0.72}], "agreement": {"margin": 0.03, "all methods but RPBE": {"on_each_member's_sign": {"agree": 3, "disagree": 0}, "on_each_pair's_order": {"agree": 0, "disagree": 0, "too_close_to_tell": 3}}, "all methods": {"on_each_member's_sign": {"agree": 3, "disagree": 0}, "on_each_pair's_order": {"agree": 0, "disagree": 0, "too_close_to_tell": 3}}, "HSE06-D3(BJ) against r²SCAN+rVV10": {"on_each_member's_sign": {"agree": 3, "disagree": 0}, "on_each_pair's_order": {"agree": 0, "disagree": 0, "too_close_to_tell": 3}, "mean_difference": -0.0133, "mean_absolute_difference_as_percent_of_the_mean_size": 2.4, "mean_absolute_difference_in_changes_between_members_as_percent_of_their_mean_size": null}, "rev-vdW-DF2 against r²SCAN+rVV10": {"on_each_member's_sign": {"agree": 3, "disagree": 0}, "on_each_pair's_order": {"agree": 0, "disagree": 0, "too_close_to_tell": 3}, "mean_difference": -0.0733, "mean_absolute_difference_as_percent_of_the_mean_size": 13.3, "mean_absolute_difference_in_changes_between_members_as_percent_of_their_mean_size": null}, "RPBE against r²SCAN+rVV10": {"on_each_member's_sign": {"agree": 3, "disagree": 0}, "on_each_pair's_order": {"agree": 0, "disagree": 0, "too_close_to_tell": 3}, "mean_difference": 0.16, "mean_absolute_difference_as_percent_of_the_mean_size": 28.9, "mean_absolute_difference_in_changes_between_members_as_percent_of_their_mean_size": null}}}, {"quantity": "the reaction energy, in eV", "methods_and_checks": ["Plane-wave PAW DFT on slabs in the DFT code, with no zero-point terms. A learned potential proposed the structures, r²SCAN+rVV10 converged them, and any other method is a single point on those. This sort of step missed our check against measurements. Against a barrier that we estimated from the measured lifetime of SiH₃ on Si(001) and an assumed prefactor, with zero-point terms added and the lowest of our mechanisms, r²SCAN+rVV10 was 0.34 eV too low (36% of its size). On the same structures the error was 0.34 eV (37%) in HSE06-D3(BJ), 0.53 eV (56%) in rev-vdW-DF2, 0.40 eV (43%) in RPBE. RPBE has no dispersion term, so can put a state that dispersion binds, as it does a large adsorbed molecule, far too high. The methods' agreement is therefore also counted without it."], "members": [{"member": "at the two atoms of one dimer (Ge–SiH₂Cl and Ge–Cl)", "note": "Its own record lists a doubt.", "r²SCAN+rVV10": -0.82, "HSE06-D3(BJ)": -0.78, "rev-vdW-DF2": -0.72, "RPBE": -0.67}, {"member": "at the two atoms of one dimer (Si–SiH₂Cl and Ge–Cl)", "note": "Its own record lists a doubt.", "r²SCAN+rVV10": -0.78, "HSE06-D3(BJ)": -0.72, "rev-vdW-DF2": -0.66, "RPBE": -0.62}, {"member": "at the two atoms of one dimer (Si–SiH₂Cl and Si–Cl)", "note": "Its own record lists a doubt.", "r²SCAN+rVV10": -0.8, "HSE06-D3(BJ)": -0.75, "rev-vdW-DF2": -0.69, "RPBE": -0.65}], "agreement": {"margin": 0.03, "all methods but RPBE": {"on_each_member's_sign": {"agree": 3, "disagree": 0}, "on_each_pair's_order": {"agree": 1, "disagree": 0, "too_close_to_tell": 2}}, "all methods": {"on_each_member's_sign": {"agree": 3, "disagree": 0}, "on_each_pair's_order": {"agree": 1, "disagree": 0, "too_close_to_tell": 2}}, "HSE06-D3(BJ) against r²SCAN+rVV10": {"on_each_member's_sign": {"agree": 3, "disagree": 0}, "on_each_pair's_order": {"agree": 1, "disagree": 0, "too_close_to_tell": 2}, "mean_difference": 0.05, "mean_absolute_difference_as_percent_of_the_mean_size": 6.3, "mean_absolute_difference_in_changes_between_members_as_percent_of_their_mean_size": null}, "rev-vdW-DF2 against r²SCAN+rVV10": {"on_each_member's_sign": {"agree": 3, "disagree": 0}, "on_each_pair's_order": {"agree": 1, "disagree": 0, "too_close_to_tell": 2}, "mean_difference": 0.11, "mean_absolute_difference_as_percent_of_the_mean_size": 13.8, "mean_absolute_difference_in_changes_between_members_as_percent_of_their_mean_size": null}, "RPBE against r²SCAN+rVV10": {"on_each_member's_sign": {"agree": 3, "disagree": 0}, "on_each_pair's_order": {"agree": 1, "disagree": 0, "too_close_to_tell": 2}, "mean_difference": 0.153, "mean_absolute_difference_as_percent_of_the_mean_size": 19.2, "mean_absolute_difference_in_changes_between_members_as_percent_of_their_mean_size": null}}}]}